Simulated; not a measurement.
{"formula": "NiAu3Sn6", "space_group": "P2_1/c", "property": "relaxed structure and formation energy", "method": {"name": "r²SCAN", "program": "dft", "known_error": "On alloys and other crystals with few anions or none in our tests, it missed measured formation enthalpies by 0.05 eV per atom and volumes by 1.5% on average. Its competing phases and elements may have used any of our builds. Put on one zero, their energies agreed within 0.13 meV per atom in nine of ten, but about one magnetic run in fifty ended in another state."}, "notes": ["A learned potential took the relaxation's first steps, and DFT finished it. No distortion of lower symmetry was looked for, except any that an order of spins or orbitals brings, so the crystal may be unstable against one.", "The values with spin–orbit coupling rest on a further run, with no atom moved. All the others leave it out.", "The hull is built from a list of measured and predicted phases of these elements, in the same method. Most of those were relaxed by a learned potential and then loosely by DFT, which in a few left the potential's cell as it was.", "In our tests the cohesive energies of 22 transition metals missed by 0.4 eV per atom on average, and a compound carries its elements' errors in proportion.", "The states at the Fermi level are averaged over about 0.1 eV.", "A label such as Au1 counts that element's sites, in the structure's order.", "The formation energy is relative to ferromagnetic fcc Ni, fcc Au and grey Sn.", "Our list of phases has no other structure of this formula, so none was compared.", "r²SCAN puts grey tin, the reference for Sn, about 0.1 eV per atom too far below white tin, the metal (against the real difference in Mehl et al., arXiv:2010.07168). So a metal's formation energy can be about 0.1 eV too high for each Sn atom, as our fit to measured intermetallics also finds, with a wide scatter. That changes its energy above the hull only where elemental Sn is a competing phase."], "values": {"formation_energy_eV_per_atom": -0.074, "energy_above_hull_meV_per_atom": 62, "cohesive_energy_eV_per_atom": 3.52, "band_gap_eV": 0.0, "states_at_fermi_level_per_eV_per_atom": 0.39, "unenhanced_sommerfeld_coefficient_mJ_per_K2_per_mol_of_atoms": 0.93, "density_g_per_cm3": 10.09, "volume_Å3_per_atom": 22.42, "magnetic_order": "none", "formation_energy_with_spin_orbit_eV_per_atom": -0.078, "band_gap_with_spin_orbit_eV": 0.0, "states_at_fermi_level_with_spin_orbit_per_eV_per_atom": 0.39, "dimensions_of_bonding": 3, "is_polar": false, "nearest_neighbours_Å": {"Ni–Sn": 2.57, "Au–Sn": 2.75}, "neighbours": {"Ni": "6 Sn (2 at 2.57, 2 at 2.58 and 2 at 2.65 Å) and 2 Au at 2.95 Å", "Au1": "6 Sn (2 at 2.76, 2 at 2.79 and 2 at 2.84 Å) [octahedron, angles 76 to 104°]", "Au2": "7 Sn at 2.75 to 3.10 Å and 1 Ni at 2.95 Å", "Sn1": "1 Ni at 2.57 Å, 4 Au at 2.76 to 3.10 Å and 3 Sn (1 at 3.17, 1 at 3.25 and 1 at 3.34 Å)", "Sn2": "1 Ni at 2.65 Å, 3 Au (1 at 2.84, 1 at 2.88 and 1 at 2.91 Å) and 3 Sn (1 at 3.17, 1 at 3.25 and 1 at 3.36 Å)", "Sn3": "1 Ni at 2.58 Å, 3 Au (1 at 2.75, 1 at 2.79 and 1 at 2.80 Å) and 2 Sn at 3.34 and 3.36 Å"}, "shortest_distances_of_other_pairs_Å": {"Au–Au": 3.49}, "lowest_mixture_of_other_formulas": [{"formula": "Au2Sn3", "space_group": "Pnma", "share_of_atoms": 0.5, "formation_energy_eV_per_atom": -0.115, "structure_is_from": "our own calculations"}, {"formula": "NiAuSn2", "space_group": "P-3m1", "share_of_atoms": 0.4, "formation_energy_eV_per_atom": -0.196, "structure_is_from": "the Materials Project"}, {"formula": "Sn", "share_of_atoms": 0.1}], "energy_above_that_mixture_meV_per_atom": 62}, "structure": {"cell": {"a": 7.132, "b": 6.531, "c": 11.731, "beta": 124.85}, "sites": [["Ni", "2a", 0, 0, 0], ["Au", "2d", 0.5, 0, 0.5], ["Au", "4e", 0.1948, 0.1756, 0.7137], ["Sn", "4e", 0.0875, 0.1684, 0.42], ["Sn", "4e", 0.243, 0.6316, 0.4081], ["Sn", "4e", 0.3919, 0.5559, 0.7328]], "relaxed_in": "r²SCAN", "before_relaxation": {"source": "a calculated one from the Alexandria database", "space_group": "P2_1/c", "cell": {"a": 7.133, "b": 6.721, "c": 11.818, "beta": 124.86}, "sites": [["Ni", "2a", 0, 0, 0], ["Au", "2d", 0.5, 0, 0.5], ["Au", "4e", 0.1967, 0.1782, 0.7179], ["Sn", "4e", 0.0829, 0.1671, 0.4212], ["Sn", "4e", 0.2485, 0.6313, 0.4103], ["Sn", "4e", 0.3909, 0.5558, 0.7334]]}}, "notes_on_the_results": {"notes": ["No lower state came from starting with parallel or opposed spins."]}, "run_times": {"relaxation_and_ground_state": ["The learned potential PET-OMat, first guess at the structure, which DFT may not use (20 atoms): 6 s on 4 vCPUs (AMD EPYC).", "r²SCAN single point (20 atoms, 24 k-points, spin-polarised): 36 s on 4 vCPUs (Intel Xeon).", "r²SCAN single point, 13 runs: from 12 s (20 atoms, 72 k-points, light settings) to 2.5 min (40 atoms, 40 k-points, spin-polarised, light settings) on 16 vCPUs (Intel Xeon), summing to 9.3 min.", "r²SCAN relaxation, 2 runs (20 atoms, 6 steps): 36 s (90 k-points) and 76 s (200 k-points) on 16 vCPUs (Intel Xeon).", "r²SCAN single point with band energies (20 atoms, 96 k-points, bands at 174 k-points): 96 s on 16 vCPUs (Intel Xeon).", "r²SCAN single point with density of states (20 atoms, 48 k-points, 384-point k-mesh for the density of states): 48 s on 16 vCPUs (Intel Xeon).", "r²SCAN+SOC single point with density of states (20 atoms, 48 k-points, 384-point k-mesh for the density of states): 2.3 min on 16 vCPUs (Intel Xeon).", "Together these used 4.3 vCPU-hours."]}}